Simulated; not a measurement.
{"series": "the reactions of one bond (at Si104–O144, one of the stack's own Si–O bonds) in a stack of SiO₂ on strained Si₀.₇₅Ge₀.₂₅(001), by the reagent", "what_changes": "the reagent", "about": "These values are gathered from the members' own records, and the series may have further members that aren't given here. A pair of members is compared in the methods that have both. The methods disagree on it if two put it in opposite orders, each by more than any stated margin, and it's otherwise too close to tell if one is within that margin. Signs are counted likewise. A percentage is null where the mean size is within the margin. Agreement between methods doesn't show that they're right.", "quantities": [{"quantity": "the barrier from the start, in eV", "methods_and_checks": ["Plane-wave PAW DFT, with waves that fade out about a cutoff of 510 eV and end at 561, the one k-point (¼, ¼, ¼) and 0.01 eV of Gaussian smearing. A learned potential proposed each route, and r²SCAN and HSE06 each relaxed its ends and its elastic band, unless a member's note says otherwise. The other hybrids are single points on HSE06's path, and the other functionals on r²SCAN's. Each member has its own lowest route, so the partner atoms can differ, as well as what the series changes. A route has a start and an end. Each is this route's own local minimum, with the reactants or the products side by side, and their lowest form can lie well under it. Against 10 measured activation energies of H₂'s reaction with dangling bonds and of the H's loss, with zero-point terms, HSE06 was 0.35 eV off on average (16% of their size). That missed our marks, but beat predicting no change between like cases. The others' mean misses were: HISS 0.36 eV (17%), r²SCAN 0.39 eV (18%). At the Si and Ge of a channel, its barriers counted from H₂ in the gas were on average 0.33 eV too low (21%), and its energies to free an H atom 0.48 eV too high (18%). Some of the measured barriers count from H₂ dissolved in the oxide, which could move that first error by 0.1 eV (6%) either way. Those are all in Si, SiGe, SiC or SiO₂, and no other material's, passivant's or step's energy was checked. On SiO₂ on strained Si₀.₇₅Ge₀.₂₅(001): The disorder of so small a cell leaves a built-in field of about 0.5 V/nm in the film, in HSE06, which shifts its levels with depth. The alloy's order has two planes of pure Si and two of half Ge in turn, which a trend with depth will follow. The three planes beside interface 2 have no Ge."], "members": [{"member": "HF", "note": "The step is Si–O + HF → Si–F + H–O.", "HSE06": 1.02, "HISS": 1.08, "r²SCAN": 1.04, "r²SCAN+rVV10": 1.05, "RPBE": 0.96}, {"member": "H₂", "note": "The step is Si–O + H₂ → Si–H + H–O. In r²SCAN another route's start, with the reactants placed otherwise, lies 0.15 eV under this one's, so the barrier from there is that much higher.", "HSE06": 2.26, "HISS": 2.44, "r²SCAN": 2.35, "r²SCAN+rVV10": 2.35, "RPBE": 2.22}, {"member": "H₂O", "note": "The step is Si–O + H₂O → Si–OH + H–O. In r²SCAN another route's end, with the products placed otherwise, lies 0.27 eV under this one's, so the barrier from there is that much higher.", "HSE06": 1.58, "HISS": 1.71, "r²SCAN": 1.64, "r²SCAN+rVV10": 1.64, "RPBE": 1.54}, {"member": "NH₃", "note": "The step is Si–O + NH₃ → Si–NH₂ + H–O. In HSE06 and r²SCAN the step between the relaxed ends differs from its name, as Si125–N209 also breaks.", "HSE06": 1.76, "HISS": 1.84, "r²SCAN": 1.85, "r²SCAN+rVV10": 1.85, "RPBE": 1.79}], "agreement": {"margin": 0.05, "all methods": {"on_each_member's_sign": {"agree": 4, "disagree": 0}, "on_each_pair's_order": {"agree": 6, "disagree": 0}}, "HISS against HSE06": {"on_each_member's_sign": {"agree": 4, "disagree": 0}, "on_each_pair's_order": {"agree": 6, "disagree": 0}, "mean_difference": 0.113, "mean_absolute_difference_as_percent_of_the_mean_size": 6.8, "mean_absolute_difference_in_changes_between_members_as_percent_of_their_mean_size": 10.5}, "r²SCAN against HSE06": {"on_each_member's_sign": {"agree": 4, "disagree": 0}, "on_each_pair's_order": {"agree": 6, "disagree": 0}, "mean_difference": 0.065, "mean_absolute_difference_as_percent_of_the_mean_size": 3.9, "mean_absolute_difference_in_changes_between_members_as_percent_of_their_mean_size": 6.2}, "r²SCAN+rVV10 against HSE06": {"on_each_member's_sign": {"agree": 4, "disagree": 0}, "on_each_pair's_order": {"agree": 6, "disagree": 0}, "mean_difference": 0.0675, "mean_absolute_difference_as_percent_of_the_mean_size": 4.1, "mean_absolute_difference_in_changes_between_members_as_percent_of_their_mean_size": 5.4}, "RPBE against HSE06": {"on_each_member's_sign": {"agree": 4, "disagree": 0}, "on_each_pair's_order": {"agree": 6, "disagree": 0}, "mean_difference": -0.0275, "mean_absolute_difference_as_percent_of_the_mean_size": 2.6, "mean_absolute_difference_in_changes_between_members_as_percent_of_their_mean_size": 6.9}}}, {"quantity": "the reverse barrier, in eV", "methods_and_checks": ["Plane-wave PAW DFT, with waves that fade out about a cutoff of 510 eV and end at 561, the one k-point (¼, ¼, ¼) and 0.01 eV of Gaussian smearing. A learned potential proposed each route, and r²SCAN and HSE06 each relaxed its ends and its elastic band, unless a member's note says otherwise. The other hybrids are single points on HSE06's path, and the other functionals on r²SCAN's. Each member has its own lowest route, so the partner atoms can differ, as well as what the series changes. A route has a start and an end. Each is this route's own local minimum, with the reactants or the products side by side, and their lowest form can lie well under it. Against 10 measured activation energies of H₂'s reaction with dangling bonds and of the H's loss, with zero-point terms, HSE06 was 0.35 eV off on average (16% of their size). That missed our marks, but beat predicting no change between like cases. The others' mean misses were: HISS 0.36 eV (17%), r²SCAN 0.39 eV (18%). At the Si and Ge of a channel, its barriers counted from H₂ in the gas were on average 0.33 eV too low (21%), and its energies to free an H atom 0.48 eV too high (18%). Some of the measured barriers count from H₂ dissolved in the oxide, which could move that first error by 0.1 eV (6%) either way. Those are all in Si, SiGe, SiC or SiO₂, and no other material's, passivant's or step's energy was checked. On SiO₂ on strained Si₀.₇₅Ge₀.₂₅(001): The disorder of so small a cell leaves a built-in field of about 0.5 V/nm in the film, in HSE06, which shifts its levels with depth. The alloy's order has two planes of pure Si and two of half Ge in turn, which a trend with depth will follow. The three planes beside interface 2 have no Ge."], "members": [{"member": "HF", "note": "The step is Si–O + HF → Si–F + H–O.", "HSE06": 0.41, "HISS": 0.47, "r²SCAN": 0.36, "r²SCAN+rVV10": 0.36, "RPBE": 0.26}, {"member": "H₂", "note": "The step is Si–O + H₂ → Si–H + H–O. In r²SCAN another route's start, with the reactants placed otherwise, lies 0.15 eV under this one's, so the barrier from there is that much higher.", "HSE06": 0.68, "HISS": 0.8, "r²SCAN": 0.6, "r²SCAN+rVV10": 0.6, "RPBE": 0.52}, {"member": "H₂O", "note": "The step is Si–O + H₂O → Si–OH + H–O. In r²SCAN another route's end, with the products placed otherwise, lies 0.27 eV under this one's, so the barrier from there is that much higher.", "HSE06": 0.25, "HISS": 0.33, "r²SCAN": 0.21, "r²SCAN+rVV10": 0.21, "RPBE": 0.15}, {"member": "NH₃", "note": "The step is Si–O + NH₃ → Si–NH₂ + H–O. In HSE06 and r²SCAN the step between the relaxed ends differs from its name, as Si125–N209 also breaks.", "HSE06": 0.24, "HISS": 0.31, "r²SCAN": 0.24, "r²SCAN+rVV10": 0.25, "RPBE": 0.18}], "agreement": {"margin": 0.05, "all methods": {"on_each_member's_sign": {"agree": 4, "disagree": 0}, "on_each_pair's_order": {"agree": 5, "disagree": 0, "too_close_to_tell": 1}}, "HISS against HSE06": {"on_each_member's_sign": {"agree": 4, "disagree": 0}, "on_each_pair's_order": {"agree": 5, "disagree": 0, "too_close_to_tell": 1}, "mean_difference": 0.0825, "mean_absolute_difference_as_percent_of_the_mean_size": 20.9, "mean_absolute_difference_in_changes_between_members_as_percent_of_their_mean_size": 12.8}, "r²SCAN against HSE06": {"on_each_member's_sign": {"agree": 4, "disagree": 0}, "on_each_pair's_order": {"agree": 5, "disagree": 0, "too_close_to_tell": 1}, "mean_difference": -0.0425, "mean_absolute_difference_as_percent_of_the_mean_size": 10.8, "mean_absolute_difference_in_changes_between_members_as_percent_of_their_mean_size": 16.9}, "r²SCAN+rVV10 against HSE06": {"on_each_member's_sign": {"agree": 4, "disagree": 0}, "on_each_pair's_order": {"agree": 5, "disagree": 0, "too_close_to_tell": 1}, "mean_difference": -0.04, "mean_absolute_difference_as_percent_of_the_mean_size": 11.4, "mean_absolute_difference_in_changes_between_members_as_percent_of_their_mean_size": 18.9}, "RPBE against HSE06": {"on_each_member's_sign": {"agree": 4, "disagree": 0}, "on_each_pair's_order": {"agree": 5, "disagree": 0, "too_close_to_tell": 1}, "mean_difference": -0.117, "mean_absolute_difference_as_percent_of_the_mean_size": 29.7, "mean_absolute_difference_in_changes_between_members_as_percent_of_their_mean_size": 23.6}}}, {"quantity": "the reaction energy, in eV", "methods_and_checks": ["Plane-wave PAW DFT, with waves that fade out about a cutoff of 510 eV and end at 561, the one k-point (¼, ¼, ¼) and 0.01 eV of Gaussian smearing. A learned potential proposed each route, and r²SCAN and HSE06 each relaxed its ends and its elastic band, unless a member's note says otherwise. The other hybrids are single points on HSE06's path, and the other functionals on r²SCAN's. Each member has its own lowest route, so the partner atoms can differ, as well as what the series changes. A route has a start and an end. Each is this route's own local minimum, with the reactants or the products side by side, and their lowest form can lie well under it. Against 10 measured activation energies of H₂'s reaction with dangling bonds and of the H's loss, with zero-point terms, HSE06 was 0.35 eV off on average (16% of their size). That missed our marks, but beat predicting no change between like cases. The others' mean misses were: HISS 0.36 eV (17%), r²SCAN 0.39 eV (18%). At the Si and Ge of a channel, its barriers counted from H₂ in the gas were on average 0.33 eV too low (21%), and its energies to free an H atom 0.48 eV too high (18%). Some of the measured barriers count from H₂ dissolved in the oxide, which could move that first error by 0.1 eV (6%) either way. Those are all in Si, SiGe, SiC or SiO₂, and no other material's, passivant's or step's energy was checked. On SiO₂ on strained Si₀.₇₅Ge₀.₂₅(001): The disorder of so small a cell leaves a built-in field of about 0.5 V/nm in the film, in HSE06, which shifts its levels with depth. The alloy's order has two planes of pure Si and two of half Ge in turn, which a trend with depth will follow. The three planes beside interface 2 have no Ge."], "members": [{"member": "HF", "note": "The step is Si–O + HF → Si–F + H–O.", "HSE06": 0.61, "HISS": 0.61, "r²SCAN": 0.68, "r²SCAN+rVV10": 0.69, "RPBE": 0.69}, {"member": "H₂", "note": "The step is Si–O + H₂ → Si–H + H–O. In r²SCAN another route's start, with the reactants placed otherwise, lies 0.15 eV under this one's, so the barrier from there is that much higher.", "HSE06": 1.58, "HISS": 1.64, "r²SCAN": 1.75, "r²SCAN+rVV10": 1.75, "RPBE": 1.7}, {"member": "H₂O", "note": "The step is Si–O + H₂O → Si–OH + H–O. In r²SCAN another route's end, with the products placed otherwise, lies 0.27 eV under this one's, so the barrier from there is that much higher.", "HSE06": 1.33, "HISS": 1.38, "r²SCAN": 1.43, "r²SCAN+rVV10": 1.44, "RPBE": 1.39}, {"member": "NH₃", "note": "The step is Si–O + NH₃ → Si–NH₂ + H–O. In HSE06 and r²SCAN the step between the relaxed ends differs from its name, as Si125–N209 also breaks.", "HSE06": 1.52, "HISS": 1.53, "r²SCAN": 1.6, "r²SCAN+rVV10": 1.6, "RPBE": 1.61}], "agreement": {"margin": 0.05, "all methods": {"on_each_member's_sign": {"agree": 4, "disagree": 0}, "on_each_pair's_order": {"agree": 6, "disagree": 0}}, "HISS against HSE06": {"on_each_member's_sign": {"agree": 4, "disagree": 0}, "on_each_pair's_order": {"agree": 6, "disagree": 0}, "mean_difference": 0.03, "mean_absolute_difference_as_percent_of_the_mean_size": 2.4, "mean_absolute_difference_in_changes_between_members_as_percent_of_their_mean_size": 7.1}, "r²SCAN against HSE06": {"on_each_member's_sign": {"agree": 4, "disagree": 0}, "on_each_pair's_order": {"agree": 6, "disagree": 0}, "mean_difference": 0.105, "mean_absolute_difference_as_percent_of_the_mean_size": 8.3, "mean_absolute_difference_in_changes_between_members_as_percent_of_their_mean_size": 10.3}, "r²SCAN+rVV10 against HSE06": {"on_each_member's_sign": {"agree": 4, "disagree": 0}, "on_each_pair's_order": {"agree": 6, "disagree": 0}, "mean_difference": 0.11, "mean_absolute_difference_as_percent_of_the_mean_size": 8.7, "mean_absolute_difference_in_changes_between_members_as_percent_of_their_mean_size": 9.7}, "RPBE against HSE06": {"on_each_member's_sign": {"agree": 4, "disagree": 0}, "on_each_pair's_order": {"agree": 6, "disagree": 0}, "mean_difference": 0.0875, "mean_absolute_difference_as_percent_of_the_mean_size": 6.9, "mean_absolute_difference_in_changes_between_members_as_percent_of_their_mean_size": 6.1}}}, {"quantity": "the top's height over the separated reactants, with the site neutral, any molecule in the gas and any carrier at the band edge of Si₀.₇₅Ge₀.₂₅, in eV", "methods_and_checks": ["Plane-wave PAW DFT, with waves that fade out about a cutoff of 510 eV and end at 561, the one k-point (¼, ¼, ¼) and 0.01 eV of Gaussian smearing. A learned potential proposed each route, and r²SCAN and HSE06 each relaxed its ends and its elastic band, unless a member's note says otherwise. The other hybrids are single points on HSE06's path, and the other functionals on r²SCAN's. Each member has its own lowest route, so the partner atoms can differ, as well as what the series changes. A route has a start and an end. Each is this route's own local minimum, with the reactants or the products side by side, and their lowest form can lie well under it. Against 10 measured activation energies of H₂'s reaction with dangling bonds and of the H's loss, with zero-point terms, HSE06 was 0.35 eV off on average (16% of their size). That missed our marks, but beat predicting no change between like cases. The others' mean misses were: HISS 0.36 eV (17%), r²SCAN 0.39 eV (18%). At the Si and Ge of a channel, its barriers counted from H₂ in the gas were on average 0.33 eV too low (21%), and its energies to free an H atom 0.48 eV too high (18%). Some of the measured barriers count from H₂ dissolved in the oxide, which could move that first error by 0.1 eV (6%) either way. Those are all in Si, SiGe, SiC or SiO₂, and no other material's, passivant's or step's energy was checked. On SiO₂ on strained Si₀.₇₅Ge₀.₂₅(001): The disorder of so small a cell leaves a built-in field of about 0.5 V/nm in the film, in HSE06, which shifts its levels with depth. The alloy's order has two planes of pure Si and two of half Ge in turn, which a trend with depth will follow. The three planes beside interface 2 have no Ge."], "members": [{"member": "HF", "note": "The step is Si–O + HF → Si–F + H–O.", "HSE06": 1.24, "HISS": 1.27, "r²SCAN": 1.01, "r²SCAN+rVV10": 0.83, "RPBE": 1.52}, {"member": "H₂", "note": "The step is Si–O + H₂ → Si–H + H–O. In r²SCAN another route's start, with the reactants placed otherwise, lies 0.15 eV under this one's, so the barrier from there is that much higher.", "HSE06": 2.57, "HISS": 2.71, "r²SCAN": 2.57, "r²SCAN+rVV10": 2.47, "RPBE": 2.79}, {"member": "H₂O", "note": "The step is Si–O + H₂O → Si–OH + H–O. In r²SCAN another route's end, with the products placed otherwise, lies 0.27 eV under this one's, so the barrier from there is that much higher.", "HSE06": 1.79, "HISS": 1.84, "r²SCAN": 1.57, "r²SCAN+rVV10": 1.35, "RPBE": 2.25}, {"member": "NH₃", "note": "The step is Si–O + NH₃ → Si–NH₂ + H–O. In HSE06 and r²SCAN the step between the relaxed ends differs from its name, as Si125–N209 also breaks.", "HSE06": 2.33, "HISS": 2.37, "r²SCAN": 2.15, "r²SCAN+rVV10": 1.88, "RPBE": 2.93}], "agreement": {"margin": 0.05, "all methods": {"on_each_member's_sign": {"agree": 4, "disagree": 0}, "on_each_pair's_order": {"agree": 5, "disagree": 1}}, "HISS against HSE06": {"on_each_member's_sign": {"agree": 4, "disagree": 0}, "on_each_pair's_order": {"agree": 6, "disagree": 0}, "mean_difference": 0.065, "mean_absolute_difference_as_percent_of_the_mean_size": 3.3, "mean_absolute_difference_in_changes_between_members_as_percent_of_their_mean_size": 7.5}, "r²SCAN against HSE06": {"on_each_member's_sign": {"agree": 4, "disagree": 0}, "on_each_pair's_order": {"agree": 6, "disagree": 0}, "mean_difference": -0.158, "mean_absolute_difference_as_percent_of_the_mean_size": 7.9, "mean_absolute_difference_in_changes_between_members_as_percent_of_their_mean_size": 16.1}, "r²SCAN+rVV10 against HSE06": {"on_each_member's_sign": {"agree": 4, "disagree": 0}, "on_each_pair's_order": {"agree": 6, "disagree": 0}, "mean_difference": -0.35, "mean_absolute_difference_as_percent_of_the_mean_size": 17.7, "mean_absolute_difference_in_changes_between_members_as_percent_of_their_mean_size": 23.8}, "RPBE against HSE06": {"on_each_member's_sign": {"agree": 4, "disagree": 0}, "on_each_pair's_order": {"agree": 5, "disagree": 1}, "mean_difference": 0.39, "mean_absolute_difference_as_percent_of_the_mean_size": 19.7, "mean_absolute_difference_in_changes_between_members_as_percent_of_their_mean_size": 29.1}}}]}